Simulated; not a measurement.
{"formula": "Cs5Am2S4AtCl8", "space_group": "Immm", "property": "electric field gradients and quadrupole couplings", "method": {"name": "r²SCAN+rVV10", "program": "dft", "known_error": "In our tests on 74 crystals, none a known magnet or with a U, 83 quadrupole couplings lay typically 10% from the measured ones, but small ones can be far off, and in four salts with nearly degenerate d orbitals Fe's Mössbauer splittings were mostly 1.6 to 3 times too large."}, "notes": ["The gradients are for atoms at rest. Vzz is the tensor's principal value of largest size. A coupling is the size of eQVzz/h, for the isotope's tabulated quadrupole moment Q (Stone, IAEA, INDC(NDS)-0833, 2021). A site's number counts its element's sites in the structure's order.", "Spin–orbit coupling is left out, which can move the gradients at and beside Am and At. In our tests it moved some heavy elements' by next to nothing, and Bi's in Bi₂Se₃ by over half.", "We haven't compared a gradient at At with measurement, so the known error doesn't cover it.", "The gradients are those of the magnetic state, whose order, uneven filling of the orbitals or slight distortion can give a site a gradient or an asymmetry that the structure's symmetry forbids. Where it makes a site's atoms differ, the largest is given. An NQR line leaves out the hyperfine field of that order, which would split it.", "The remaining notes are on the crystal's structure and ground state.", "Nearly all the compounds of Am and At from which the hull is built are copies of like elements' compounds, so a missing competing phase is likelier than usual.", "Spin–orbit coupling, left out unless a result names it, is strong in At. In our r²SCAN tests it raised four astatides' formation energies by 0.2 eV per At atom, lowered KAtF₄'s by as much, and narrowed the astatides' gaps by up to 0.9 eV.", "A partly filled 5f shell has several states in r²SCAN, and a calculation can end in one that is up to 0.1 eV per atom above the lowest, with another gap and another ranking of the magnetic orders. In our tests against measurement, r²SCAN bound trivalent americium too weakly, by about 0.8 eV for each Am atom, and tetravalent by 0.4. So it can make americium divalent where it really isn't.", "The ground state's moments on americium are the spins alone, without the orbital moments that spin–orbit coupling brings. In trivalent americium, the usual kind, the orbital moment cancels the spin, so americium may really have no moment.", "r²SCAN puts the filled 5f levels of americium too high and the empty ones too low, so the real gap may be much wider than r²SCAN's, as it was by 1.5 to 2 eV in our tests of three dioxides.", "The ground state's band edges weren't searched for again with spin–orbit coupling, so its gap with that may be too wide. The ground state's two gaps alone don't show whether spin–orbit coupling has inverted the bands.", "With spin–orbit coupling a gap in r²SCAN+rVV10 is usually too narrow, unless the bands are inverted, so it needn't be nearer the real one than the gap without.", "r²SCAN+rVV10 can choose the wrong magnetic order, or give one to a crystal that really has none."], "caution": "Some of these results are doubtful; see the notes after them.", "values": {"sites": {"Cs1": {"Vzz_1e21_V_per_m2": 1.74, "asymmetry": 0.39, "isotope": "133Cs", "quadrupole_coupling_size_MHz": 0.144, "highest_NQR_line_MHz": 0.03}, "Cs2": {"Vzz_1e21_V_per_m2": -3.81, "asymmetry": 0.01, "isotope": "133Cs", "quadrupole_coupling_size_MHz": 0.316, "highest_NQR_line_MHz": 0.068}, "Am": {"Vzz_1e21_V_per_m2": null}, "S": {"Vzz_1e21_V_per_m2": 18.3, "asymmetry": 0.09, "isotope": "33S", "quadrupole_coupling_size_MHz": 30.7, "highest_NQR_line_MHz": 15.3}, "At": {"Vzz_1e21_V_per_m2": 6.62, "asymmetry": 0.9}, "Cl1": {"Vzz_1e21_V_per_m2": 5.08, "asymmetry": 0.34, "Vzz_axis": "at 13° to its shortest bond (to Am)", "isotope": "35Cl", "quadrupole_coupling_size_MHz": 10.0, "highest_NQR_line_MHz": 5.11}, "Cl2": {"Vzz_1e21_V_per_m2": 1.89, "asymmetry": 0.54, "Vzz_axis": "at 20° to its shortest bond (to Am)", "isotope": "35Cl", "quadrupole_coupling_size_MHz": 3.73, "highest_NQR_line_MHz": 1.95}}}, "structure": {"cell": {"a": 7.423, "b": 10.5, "c": 17.418}, "sites": [["Cs", "2a", 0, 0, 0], ["Cs", "8l", 0, 0.2622, 0.331], ["Am", "4j", 0.5, 0, 0.3866], ["S", "8n", 0.2483, 0.4044, 0], ["At", "2b", 0, 0.5, 0.5], ["Cl", "8l", 0, 0.2435, 0.133], ["Cl", "8m", 0.2509, 0, 0.2749]], "relaxed_in": "r²SCAN+rVV10", "starting_structure": "a guess, made by putting other elements into another crystal's structure, with its cell estimated from like compounds, by learned potentials and a fit to DFT's volumes"}, "ground_state": {"method": "r²SCAN+rVV10", "program": "dft", "energy_above_hull_meV_per_atom": 38, "magnetic_order": "antiferromagnetic"}, "notes_on_the_results": {"notes": ["In 10²¹ V/m², Vzz comes out as −5.56 (asymmetry 0.71) at Am. That isn't given as a value, since the f shell may be partly filled, and this calculation can't be relied on for which of its orbitals are filled.", "By Löwdin's projections, Cl1's p orbital along the axis of Vzz holds 1.74 electrons, and the two across it 1.83 each on average; Cl2's p orbital along the axis of Vzz holds 1.79 electrons, and the two across it 1.80 each on average. These counts move charge from anions to cations, so they compare only between sites with like neighbours, and to about 0.03 electron. In our tests an imbalance of under 0.2 electron followed the gradient poorly.", "Where the asymmetry is near 1, Vzz's sign and axis say little."]}, "run_times": {"this_property": ["r²SCAN+rVV10 single point with electric field gradients (40 atoms, 48 k-points, spin-polarised): 3.2 min on 16 vCPUs (Intel Xeon).", "r²SCAN+rVV10 single point (40 atoms, 48 k-points, spin-polarised): 4.1 min on 16 vCPUs (Intel Xeon).", "Together these used 1.9 vCPU-hours."]}}